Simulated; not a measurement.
{"formula": "C12H28O4P2Se4", "space_group": "P-1", "property": "effective masses", "method": {"name": "r²SCAN+rVV10 without spin–orbit coupling or phonons, as the bare bands' conductivity masses, averaged over each edge's carriers at 300 K", "program": "The DFT code and BoltzTraP2 26.3.1"}, "notes": ["A carrier's mass is the harmonic mean over directions.", "The distance to the next band is the least at one k-point, among the states within 0.1 eV of the edge.", "A density-of-states mass gives the effective density of states at 300 K, and can lie under the conductivity mass where a band isn't parabolic.", "Values are capped at 50 mₑ. A heavier mass is only rough, and the interpolation's noise can make it far too light.", "Coordinates of k are in the reciprocal axes of the conventional cell.", "The remaining notes are on the crystal's structure and ground state.", "In a crystal of molecules, the gap in r²SCAN+rVV10 was typically 35 to 45% narrower than by G₀W₀ in our tests."], "structure": {"cell": {"a": 8.213, "b": 8.388, "c": 8.487, "alpha": 98.19, "beta": 112.22, "gamma": 93.13}, "sites": [["C", "2i", 0.1198, 0.0203, 0.3782], ["C", "2i", 0.1239, 0.4297, 0.8197], ["C", "2i", 0.2175, 0.6213, 0.6558], ["C", "2i", 0.2447, 0.217, 0.2413], ["C", "2i", 0.2481, 0.0528, 0.2946], ["C", "2i", 0.2423, 0.5782, 0.8295], ["H", "2i", -0.015, 0.0319, 0.2912], ["H", "2i", -0.0154, 0.4454, 0.7531], ["H", "2i", 0.0812, 0.6453, 0.5888], ["H", "2i", 0.1136, 0.2271, 0.1464], ["H", "2i", 0.1251, 0.8991, 0.4113], ["H", "2i", 0.1552, 0.1088, 0.4969], ["H", "2i", 0.1452, 0.4059, 0.9486], ["H", "2i", 0.1542, 0.3245, 0.7483], ["H", "2i", 0.245, 0.5204, 0.5767], ["H", "2i", 0.2746, 0.3113, 0.3543], ["H", "2i", 0.3069, 0.7281, 0.6694], ["H", "2i", 0.3431, 0.2375, 0.1865], ["H", "2i", 0.3824, 0.0365, 0.3795], ["H", "2i", 0.3815, 0.5651, 0.9021], ["P", "2i", 0.3187, 0.8, 0.1142], ["O", "2i", 0.1948, 0.9308, 0.1352], ["O", "2i", 0.1952, 0.7172, 0.9241], ["Se", "2i", 0.4133, 0.6564, 0.3032], ["Se", "2i", 0.4349, 0.0783, 0.8872]], "relaxed_in": "r²SCAN+rVV10", "starting_structure": "a measured one from the Crystallography Open Database"}, "values": {"electron_mass_mₑ": "over 50", "electron_masses_by_direction_mₑ": {"at 2° from a": 28, "at 13° from [01−1]": "over 50", "at 17° from [011]": "over 50"}, "electron_density_of_states_mass_mₑ": 16, "effective_density_of_conduction_states_at_300_K_per_cm3": 1.6e+21, "conduction_bottom_at": "near k = (0.07, −0.13, 0.26)", "distance_to_the_next_conduction_band_eV": 1.1, "hole_mass_mₑ": 25, "hole_masses_by_direction_mₑ": {"at 8° from c": 14, "at 9° from the normal to the ac plane": 25, "at 3° from the normal to the bc plane": "over 50"}, "hole_density_of_states_mass_mₑ": 11, "effective_density_of_valence_states_at_300_K_per_cm3": 9.6e+20, "valence_top_at": "Γ", "distance_to_the_next_valence_band_eV": 0.21}, "ground_state": {"method": "r²SCAN+rVV10", "program": "dft", "energy_above_hull_meV_per_atom": 81, "magnetic_order": "none"}, "notes_on_the_results": {"notes": ["The conduction band comes within 0.02 eV of its bottom at Γ too.", "Electrons, whose edge lies at a point near k = (0.07, −0.13, 0.26): 28.2 mₑ at 2° from a, 80 at 13° from [01−1] and 190 at 17° from [011], with a harmonic mean of 57. Their band comes within 0.02 eV of that edge at Γ, where the gap counts as direct. Their density-of-states mass, with all bands and valleys, is 15.9 mₑ. At the edge's own wavevector, the next band lies 1.17 eV higher. Among the states within 0.1 eV of the edge, that vertical distance falls to about 1.10 eV.", "Holes, whose edge lies at Γ: 13.7 mₑ at 8° from c, 25.3 at 9° from the normal to the ac plane and 180 at 3° from the normal to the bc plane, with a harmonic mean of 25.5. Their density-of-states mass, with all bands and valleys, is 11.4 mₑ. At the edge's own wavevector, the next band lies 0.31 eV lower. Among the states within 0.1 eV of the edge, that vertical distance falls to about 0.21 eV."], "on_the_method": {"known_error": "We have no test on crystals of molecules or on bands as narrow as its electrons' and holes', whose masses depend strongly on the functional, and whose real carriers often hop as small polarons."}}, "run_times": {"this_property": ["r²SCAN+rVV10 single point with band energies, 5 runs (50 atoms, 3×3×3 k-mesh): from 10 s (bands at 43 k-points) to 99 s (bands at 320 k-points) on 16 vCPUs, summing to 3.7 min.", "BoltzTraP2, band interpolation and Boltzmann transport (50 atoms, 4 bands, 68 irreducible k-points): 3 s on 4 vCPUs (AMD EPYC).", "Together these used 59 vCPU-minutes."]}}